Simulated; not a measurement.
{"formula": "TaMnSi", "space_group": "Pnma", "property": "Bader charges", "method": {"name": "r²SCAN, with Bader's analysis of the density", "program": "our DFT code", "known_error": "In our tests on over 100 crystals, our DFT code's and VASP's mean charges of an element differed by 0.01 e in the median, and by about 0.3 e at most, in perchlorates, where our DFT code's match a calculation with all the electrons."}, "notes": ["A Bader charge is not an oxidation state: in a salt it's usually smaller, and in an alloy it also counts how the atoms share the space.", "Our own script averages the atoms' charges, and gives any maximum of the density on a bond between two like atoms of a non-metal or metalloid to those atoms.", "Electrons between the atoms, as in an electride, count as an atom's unless the density has a maximum there.", "The values leave out spin–orbit coupling.", "The remaining notes are on the crystal's structure and ground state.", "r²SCAN can give a metal moments that are too large, or that the real one lacks, and can choose the wrong order."], "values": {"mean_charges_e": {"Ta": 1.08, "Mn": 0.07, "Si": -1.15}, "mean_basin_volumes_Å3": {"Ta": 14.4, "Mn": 11.7, "Si": 15.6}}, "structure": {"cell": {"a": 6.317, "b": 3.531, "c": 7.461}, "sites": [["Ta", "4c", 0.0353, 0.25, 0.1721], ["Mn", "4c", 0.1373, 0.25, 0.5617], ["Si", "4c", 0.264, 0.25, 0.8695]], "relaxed_in": "r²SCAN", "starting_structure": "a calculated one from the Open Quantum Materials Database"}, "ground_state": {"method": "r²SCAN", "program": "our DFT code", "energy_above_hull_meV_per_atom": 0, "magnetic_order": "ferromagnetic"}, "run_times": {"this_property": ["Our DFT code, r²SCAN single point with Bader charges (12 atoms, 540 k-points, spin-polarised): 29 s on 16 vCPUs (AMD EPYC)."]}}